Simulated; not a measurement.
{"formula": "C12H4Cl3O5S5", "space_group": "P-1", "property": "orbital make-up of the electronic states", "method": {"name": "r²SCAN+rVV10, with Löwdin's projections of the states", "program": "our DFT code", "known_error": "In our tests on 61 crystals, our DFT code and VASP agreed within 0.05 eV on a centre and 1 point on a share nine times in ten, but another choice of orbitals often changes a share by 10 to 60% of itself, and typically moves a centre by 0.1 eV, or by 0.3 for an early metal's d and 0.7 for a metal's p."}, "notes": ["Our DFT code projects the states on free atoms' orbitals, made orthogonal by Löwdin's method, and our own script averages over energy, so counts and shares are approximate.", "A shell's centre is the mean energy of the middle 80% of its filled states, over all its element's atoms, and its marks are the means around their 10% and 90% points. Its count includes its share of the bonds, so a formally empty shell has one too.", "Energies are from the valence-band top, and states are counted down to −12 eV. A shell may have gaps between its marks, so its centre is a mean and needn't be a level. Weight in a distant band can pull a mark far out, and the centre too.", "The shares of the highest filled and the lowest empty state are means over any states that are degenerate with them. Those within 0.3 eV can differ, since a flatter band nearby can outweigh that state.", "The rest of the states lies in shells that aren't named, such as most elements' outer s, or in no orbital, as between the atoms."], "caution": "Some of these results are doubtful; see the notes after them.", "structure": {"cell": {"a": 8.05, "b": 9.35, "c": 10.852, "alpha": 80.6, "beta": 80.66, "gamma": 87.96}, "sites": [["C", "2i", 0.0035, 0.1257, 0.129], ["C", "2i", 0.1235, 0.3793, 0.0938], ["C", "2i", 0.1352, 0.1266, 0.0352], ["C", "2i", 0.1558, 0.5215, 0.1046], ["C", "2i", 0.1581, 0.7636, 0.1813], ["C", "2i", 0.2895, 0.7684, 0.0863], ["C", "2i", 0.322, 0.2966, 0.4969], ["C", "2i", 0.3287, 0.1845, 0.611], ["C", "2i", 0.3682, 0.838, 0.4527], ["C", "2i", 0.3702, 0.6961, 0.5407], ["C", "2i", 0.4645, 0.3542, 0.4267], ["C", "2i", 0.4917, 0.1091, 0.6245], ["H", "2i", 0.0777, 0.965, 0.8281], ["H", "2i", 0.1241, 0.8481, 0.2381], ["H", "2i", 0.1826, 0.0371, 0.9877], ["H", "2i", 0.3773, 0.8572, 0.0549], ["O", "2i", 0.2013, 0.1557, 0.6877], ["O", "2i", 0.2438, 0.6251, 0.5781], ["O", "2i", 0.3491, 0.8644, 0.7171], ["O", "2i", 0.3566, 0.1168, 0.2614], ["O", "2i", 0.4276, 0.0139, 0.8627], ["S", "2i", 0.0414, 0.7162, 0.811], ["S", "2i", 0.0364, 0.6111, 0.2157], ["S", "2i", 0.2422, 0.2863, 0.9851], ["S", "2i", 0.3165, 0.6217, 0.0083], ["S", "2i", 0.4794, 0.9521, 0.7471], ["Cl", "2i", 0.1275, 0.3491, 0.467], ["Cl", "2i", 0.1724, 0.9141, 0.4588], ["Cl", "2i", 0.467, 0.4912, 0.3019]], "relaxed_in": "r²SCAN+rVV10", "starting_structure": "a measured one from the Crystallography Open Database"}, "values": {"filled_shells": {"C 2p": {"electrons_per_atom": 2.5, "centre_eV": -6.27, "lower_mark_eV": -10.1, "upper_mark_eV": -2.3}, "H 1s": {"electrons_per_atom": 0.6, "centre_eV": -7.69, "lower_mark_eV": -10.7, "upper_mark_eV": -5.2}, "O 2p": {"electrons_per_atom": 4.7, "centre_eV": -4.25, "lower_mark_eV": -7.7, "upper_mark_eV": -1.8}, "S 3p": {"electrons_per_atom": 3.2, "centre_eV": -5.18, "lower_mark_eV": -9.2, "upper_mark_eV": -2.1}, "Cl 3p": {"electrons_per_atom": 4.9, "centre_eV": -4.45, "lower_mark_eV": -7.8, "upper_mark_eV": -2.3}}, "shares_within_0.3_eV_of_the_valence_band_top_percent": {"S 3p": 58, "C 2p": 38, "O 2p": 1, "Cl 3p": 1, "the rest": 2}, "shares_within_0.3_eV_of_the_conduction_band_bottom_percent": {"C 2p": 54, "O 2p": 34, "Cl 3p": 7, "S 3p": 2, "the rest": 3}, "shares_of_the_highest_filled_state_percent": {"S 3p": 59, "C 2p": 37, "Cl 3p": 1, "O 2p": 1, "the rest": 2}, "shares_of_the_lowest_empty_state_percent": {"C 2p": 56, "O 2p": 34, "Cl 3p": 5, "S 3p": 1, "the rest": 3}}, "ground_state": {"method": "r²SCAN+rVV10", "program": "our DFT code", "energy_above_hull_meV_per_atom": 331, "magnetic_order": "none"}, "notes_on_the_results": {"notes": ["What a shell has below the lowest energy that is counted, as in the 2s bands of N, O and F, is left out, so its count can be short. That limit may run through a band here, so the marks and centres of C 2p and H 1s may depend on it.", "The remaining notes are on the crystal's structure and ground state.", "In r²SCAN+rVV10, a gap as narrow as this crystal's is often half the real one, or less."]}, "run_times": {"this_property": ["Our DFT code, r²SCAN+rVV10 single point with density of states (58 atoms, 48 k-points, 252-point k-mesh for the density of states): 4.6 min on 16 vCPUs (Intel Xeon)."]}}